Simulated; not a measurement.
{"material": "Zn0.67Mg0.33O with Al on 12.5% of the cation sites and compensating vacancies on 6.25% of the cation sites, stress-free", "series": ["Zn0.67Mg0.33O with 2n Al on cation sites and n cation vacancies, in a cell of 48 formula units, stress-free: the number n changes", "Zn0.67Mg0.33O with 6 X on cation sites and 3 cation vacancies, in a cell of 48 formula units, stress-free: the element X changes"], "method": "Plane-wave PAW DFT in our DFT code, with static nuclei, in a neutral periodic cell of 48 formula units, Zn23Mg16Al6O48. Structures were searched with the learned potential PET-MAD, which also proposed the steps, and relaxed on r²SCAN+rVV10's forces at the k-point (¼, ¼, ¼). Values in r²SCAN, PBEsol and LDA are each relaxed again in that functional, on its own lattice, and HSE06's are single points on the r²SCAN+rVV10 structures. Energies, gaps and charges are taken on four k-points that include Γ, after a search for lower electronic states, which also tries spin in the main method, and in the others if the gap is narrow. A gap is between the last filled and the first empty level there, a defect's included. The smooth cutoff is centred at 570 eV, or 510 eV in HSE06. The cell's size and c/a are free, and it keeps its hexagonal or cubic shape. The cations are in one fixed quasi-random arrangement. Coordinations are Hoppe's effective ones, with their weighted bond lengths. PET-MAD tried each compensating vacancy or guest anion on each site in turn, separately in each stress-free phase. The layered structure is the wurtzite's own cell, relaxed with each column's mean buckling held at zero, so it needn't be a minimum. Rock salt and zinc blende have a quasi-random arrangement of their own. Two cells' levels are lined up by the mean electrostatic potential at their O atoms. There is no vibrational, surface or interface energy.", "known_errors": ["The checks against measurements give mean differences, for r²SCAN+rVV10 unless another method is named. Our marks were set beforehand. A value's is in brackets, and changes between compositions or stresses have to be within 50% of their size, with 80% going the right way.", "The lattice constant a, against AlScN and GaScN films: 0.8% off on 13 values (mark 1%); the changes are 31% off; 9 of 9 go the right way. This met our marks.", "The ratio c/a, against AlScN, AlBN, GaScN and ZnMgO films: 0.9% off on 20 values (mark 1.5%); the changes are 33% off; 12 of 12 go the right way. This met our marks.", "The HSE06 gap, against AlScN, AlBN, AlYN and ZnMgO films: 12% off on 13 values (mark 10%); the changes are 39% off; 7 of 8 go the right way. This missed our marks.", "The dopant's share past which rock salt is lower than wurtzite, against where it first appears in films: 33% off on 4 values (mark 25%). This missed our marks. It's 49% against 35 to 40% in AlScN, 37% against 58% in ZnMgO, and 19% against 30% in AlCrN.", "Other dopants weren't checked, nor the effects of vacancies or strain.", "VASP's r²SCAN+rVV10 differs by 1% on 7 energies (of 339 meV per formula unit on average).", "In undoped crystals, on 33 energies (of 350 meV per formula unit on average), the differences from the RPA are 3% for r²SCAN+rVV10, 5% for r²SCAN, 9% for PBEsol, 6% for LDA and 4% for HSE06.", "A doped cell's stress-free phases are searched twice, the second time harder. So a lower form may remain.", "Another quasi-random arrangement of the dopants changed 36 energies between phases by 5% on average, and 27 meV per formula unit at most."], "energy_over_the_wurtzite_phase_meV_per_formula_unit": {"layered hexagonal (held flat)": {"r²SCAN+rVV10": -2.0, "r²SCAN": 10.0, "PBEsol": 6.9, "LDA": -4.8, "HSE06": 21.0, "methods_agree_on_the_sign": "no"}, "rock salt": {"r²SCAN+rVV10": -39.2, "r²SCAN": 5.5, "PBEsol": -5.4, "LDA": -36.8, "HSE06": 46.3, "methods_agree_on_the_sign": "no"}, "zinc blende": {"r²SCAN+rVV10": 47.1, "r²SCAN": 46.9, "PBEsol": 42.1, "LDA": 42.4, "HSE06": 50.6, "methods_agree_on_the_sign": "yes"}}, "lowest_of_these": {"r²SCAN+rVV10": "rock salt", "r²SCAN": "wurtzite", "PBEsol": "rock salt", "LDA": "rock salt", "HSE06": "wurtzite"}, "changes": {"from": "ZnO with Mg on 33.3% of the cation sites, stress-free", "the layered hexagonal (held flat) phase's energy over the wurtzite phase's, in meV per formula unit": {"r²SCAN+rVV10": -44.2, "r²SCAN": -43.7, "PBEsol": -48.4, "LDA": -54.7, "HSE06": -46.4, "methods_agree_on_the_sign": "yes"}, "the rock salt phase's energy over the wurtzite phase's, in meV per formula unit": {"r²SCAN+rVV10": -54.7, "r²SCAN": -59.5, "PBEsol": -78.3, "LDA": -87.6, "HSE06": -70.3, "methods_agree_on_the_sign": "yes"}, "the zinc blende phase's energy over the wurtzite phase's, in meV per formula unit": {"r²SCAN+rVV10": 18.7, "r²SCAN": 18.1, "PBEsol": 17.5, "LDA": 18.6, "HSE06": 17.0, "methods_agree_on_the_sign": "yes"}, "the wurtzite phase's gap, in eV": {"r²SCAN+rVV10": -0.08, "r²SCAN": -0.1, "PBEsol": -0.1, "LDA": -0.1, "HSE06": -0.17, "methods_agree_on_the_sign": "yes"}, "the wurtzite phase's last filled and first empty levels, in eV": {"HSE06": [0.47, 0.3]}}, "phases": {"wurtzite": {"search": "PET-MAD relaxed 225 starts, of which 203 kept this phase, and r²SCAN+rVV10 refined 17.", "r²SCAN+rVV10": {"a_A": 3.223, "c_A": 5.082, "c_over_a": 1.577, "mean_u": 0.3899, "least_and_most_buckling_of_a_column_A": [0.21, 0.69], "volume_per_cation_site_A3": 22.86, "by_element": {"Zn": {"coordination": 3.9, "bond_A": 1.967, "bader_charge_e": 1.28}, "Mg": {"coordination": 4.0, "bond_A": 1.96, "bader_charge_e": 1.74}, "Al": {"coordination": 3.9, "bond_A": 1.78, "bader_charge_e": 2.57}, "O": {"coordination": 3.6, "bond_A": 1.925, "bader_charge_e": -1.51}}}, "r²SCAN": {"a_A": 3.23, "c_A": 5.104}, "PBEsol": {"a_A": 3.231, "c_A": 5.108}, "LDA": {"a_A": 3.193, "c_A": 5.045}, "gap_eV": {"r²SCAN+rVV10": 1.95, "r²SCAN": 1.97, "PBEsol": 1.38, "LDA": 1.49, "HSE06": 3.17}, "lowest_sites_found": [{"what": "cation vacancy", "bonded_sites": ["O", "O", "O", "O"], "nearest_dopant_A": 3.1, "nearest_vacancy_A": 4.5}, {"what": "cation vacancy", "bonded_sites": ["O", "O", "O", "O"], "nearest_dopant_A": 3.1, "nearest_vacancy_A": 4.5}, {"what": "cation vacancy", "bonded_sites": ["O", "O", "O", "O"], "nearest_dopant_A": 3.1, "nearest_vacancy_A": 4.5}]}, "layered hexagonal (held flat)": {"r²SCAN+rVV10": {"a_A": 3.413, "c_A": 4.256, "c_over_a": 1.247, "mean_u": 0.5, "least_and_most_buckling_of_a_column_A": [0.0, 0.0], "volume_per_cation_site_A3": 21.46, "by_element": {"Zn": {"coordination": 4.6, "bond_A": 2.031, "bader_charge_e": 1.31}, "Mg": {"coordination": 4.7, "bond_A": 2.014, "bader_charge_e": 1.74}, "Al": {"coordination": 4.4, "bond_A": 1.842, "bader_charge_e": 2.58}, "O": {"coordination": 4.3, "bond_A": 1.989, "bader_charge_e": -1.53}}}, "r²SCAN": {"a_A": 3.421, "c_A": 4.267}, "PBEsol": {"a_A": 3.423, "c_A": 4.275}, "LDA": {"a_A": 3.384, "c_A": 4.219}, "gap_eV": {"r²SCAN+rVV10": 2.09, "r²SCAN": 2.13, "PBEsol": 1.53, "LDA": 1.64, "HSE06": 3.36}, "last_filled_and_first_empty_levels'_shifts_from_the_wurtzite_phase_eV": {"HSE06": [-0.04, 0.14]}}, "rock salt": {"search": "PET-MAD relaxed 211 starts, of which 211 kept this phase, and r²SCAN+rVV10 refined 16.", "r²SCAN+rVV10": {"a_A": 4.197, "volume_per_cation_site_A3": 18.49, "by_element": {"Zn": {"coordination": 5.5, "bond_A": 2.092, "bader_charge_e": 1.32}, "Mg": {"coordination": 5.8, "bond_A": 2.087, "bader_charge_e": 1.75}, "Al": {"coordination": 5.6, "bond_A": 1.937, "bader_charge_e": 2.58}, "O": {"coordination": 5.2, "bond_A": 2.061, "bader_charge_e": -1.54}}}, "r²SCAN": {"a_A": 4.208}, "PBEsol": {"a_A": 4.212}, "LDA": {"a_A": 4.161}, "gap_eV": {"r²SCAN+rVV10": 2.68, "r²SCAN": 2.68, "PBEsol": 1.96, "LDA": 2.2, "HSE06": 3.88}, "last_filled_and_first_empty_levels'_shifts_from_the_wurtzite_phase_eV": {"HSE06": [0.05, 0.76]}, "lowest_sites_found": [{"what": "cation vacancy", "bonded_sites": ["O", "O", "O", "O", "O", "O"], "nearest_dopant_A": 3.0, "nearest_vacancy_A": 3.0}, {"what": "cation vacancy", "bonded_sites": ["O", "O", "O", "O", "O", "O"], "nearest_dopant_A": 3.0, "nearest_vacancy_A": 3.0}, {"what": "cation vacancy", "bonded_sites": ["O", "O", "O", "O", "O", "O"], "nearest_dopant_A": 3.0, "nearest_vacancy_A": 3.0}]}, "zinc blende": {"search": "PET-MAD relaxed 211 starts, of which 211 kept this phase, and r²SCAN+rVV10 refined 8.", "r²SCAN+rVV10": {"a_A": 4.511, "volume_per_cation_site_A3": 22.95, "by_element": {"Zn": {"coordination": 3.9, "bond_A": 1.962, "bader_charge_e": 1.27}, "Mg": {"coordination": 3.9, "bond_A": 1.958, "bader_charge_e": 1.73}, "Al": {"coordination": 3.9, "bond_A": 1.78, "bader_charge_e": 2.56}, "O": {"coordination": 3.6, "bond_A": 1.924, "bader_charge_e": -1.51}}}, "r²SCAN": {"a_A": 4.524}, "PBEsol": {"a_A": 4.526}, "LDA": {"a_A": 4.472}, "gap_eV": {"r²SCAN+rVV10": 1.87, "r²SCAN": 1.9, "PBEsol": 1.31, "LDA": 1.42, "HSE06": 3.05}, "last_filled_and_first_empty_levels'_shifts_from_the_wurtzite_phase_eV": {"HSE06": [0.0, -0.11]}, "lowest_sites_found": [{"what": "cation vacancy", "bonded_sites": ["O", "O", "O", "O"], "nearest_dopant_A": 3.2, "nearest_vacancy_A": 4.5}, {"what": "cation vacancy", "bonded_sites": ["O", "O", "O", "O"], "nearest_dopant_A": 3.2, "nearest_vacancy_A": 4.5}, {"what": "cation vacancy", "bonded_sites": ["O", "O", "O", "O"], "nearest_dopant_A": 3.2, "nearest_vacancy_A": 5.5}]}}, "r²SCAN+rVV10_structure_of_the_wurtzite_phase": {"cell_A": [[9.668, 0.0, 0.0], [0.0, 11.164, 0.0], [0.0, 0.0, 10.164]], "fractional_positions": {"Zn": "0.9969 0.0037 0.9832; 0.1681 0.2429 0.0008; 0.0014 0.1661 0.2459; 0.0017 0.0033 0.5075; 0.1633 0.9177 0.2495; 0.9915 0.6623 0.7433; 0.1625 0.9144 0.7484; 0.3311 0.1687 0.2569; 0.5012 0.4156 0.2644; 0.5069 0.2536 0.5070; 0.3372 0.4997 0.0054; 0.4985 0.7496 0.9942; 0.5010 0.9182 0.2499; 0.5036 0.7467 0.5037; 0.4995 0.9089 0.7479; 0.8327 0.2431 0.9976; 0.6715 0.1671 0.2545; 0.6665 0.9986 0.5037; 0.8424 0.2585 0.5124; 0.6720 0.1685 0.7502; 0.8345 0.9162 0.2458; 0.6829 0.5091 0.5138; 0.8346 0.9111 0.7428", "Mg": "0.1634 0.4196 0.2566; 0.0009 0.4977 0.9853; 0.1607 0.7498 0.9961; 0.1598 0.7500 0.5000; 0.3318 0.0009 0.9983; 0.4995 0.2520 0.0039; 0.3328 0.9980 0.5025; 0.3289 0.1666 0.7490; 0.5046 0.4224 0.7459; 0.3317 0.6686 0.2506; 0.3278 0.4999 0.5038; 0.3313 0.6668 0.7522; 0.6674 0.9996 0.9943; 0.8369 0.4177 0.2579; 0.8307 0.7470 0.9899; 0.6663 0.6658 0.2302", "Al": "0.1678 0.2551 0.5051; 0.1650 0.4126 0.7526; 0.9968 0.6683 0.2469; 0.8304 0.4154 0.7550; 0.6634 0.4984 0.0034; 0.8339 0.7507 0.4916", "O": "0.9987 0.9995 0.1890; 0.1680 0.2554 0.1944; 0.0176 0.1747 0.4480; 0.1817 0.3989 0.4420; 0.9991 0.9924 0.6921; 0.1825 0.2716 0.6785; 0.0005 0.1710 0.9555; 0.1748 0.4131 0.9310; 0.0002 0.5152 0.1887; 0.1523 0.7404 0.1935; 0.9865 0.6899 0.4183; 0.1671 0.9166 0.4409; 0.9988 0.4809 0.7397; 0.1628 0.7419 0.6917; 0.9971 0.6651 0.9394; 0.1673 0.9149 0.9452; 0.3313 0.0023 0.1933; 0.4998 0.2506 0.1984; 0.3215 0.1715 0.4559; 0.5044 0.4254 0.4571; 0.3314 0.0005 0.6942; 0.4976 0.2527 0.6998; 0.3373 0.1682 0.9416; 0.5132 0.4229 0.9457; 0.3338 0.4996 0.1973; 0.4956 0.7513 0.1939; 0.3275 0.6649 0.4420; 0.4998 0.9172 0.4424; 0.3164 0.4947 0.7019; 0.4893 0.7478 0.6896; 0.3283 0.6646 0.9460; 0.4988 0.9163 0.9446; 0.6688 0.0002 0.1891; 0.8356 0.2541 0.1935; 0.6722 0.1663 0.4482; 0.8278 0.4158 0.4419; 0.6653 0.0006 0.6963; 0.8262 0.2679 0.7029; 0.6622 0.1677 0.9463; 0.8156 0.4242 0.9392; 0.6682 0.4908 0.1803; 0.8471 0.7431 0.1871; 0.6825 0.6754 0.4302; 0.8313 0.9065 0.4411; 0.6826 0.4909 0.7041; 0.8459 0.7499 0.6621; 0.6649 0.6527 0.9862; 0.8299 0.9117 0.9390"}}, "run_times": ["one phase's search with PET-MAD, and its r²SCAN+rVV10 relaxations in our DFT code, 6 runs (93 atoms): 593 to 2,092 s each on 4 vCPUs (AMD EPYC).", "one route's r²SCAN+rVV10 relaxations and elastic bands in our DFT code, with starts and steps from PET-MAD (93 atoms): 774 s on 4 vCPUs (AMD EPYC).", "r²SCAN+rVV10 single points in our DFT code, with a search for lower electronic states and Bader charges (93 atoms): 190 s on 16 vCPUs (AMD EPYC).", "the phases, bands and saddle relaxed again in r²SCAN, in our DFT code, with steps from PET-MAD (93 atoms): 610 s on 8 vCPUs (AMD EPYC 9755).", "r²SCAN single points in our DFT code, with a search for lower electronic states (93 atoms): 139 s on 8 vCPUs (AMD EPYC 9755).", "the phases, bands and saddle relaxed again in PBEsol, in our DFT code, with steps from PET-MAD (93 atoms): 432 s on 8 vCPUs (AMD EPYC 9755).", "PBEsol single points in our DFT code, with a search for lower electronic states (93 atoms): 130 s on 8 vCPUs (AMD EPYC 9755).", "the phases, bands and saddle relaxed again in LDA, in our DFT code, with steps from PET-MAD (93 atoms): 369 s on 8 vCPUs (AMD EPYC 9755).", "LDA single points in our DFT code, with a search for lower electronic states (93 atoms): 86 s on 8 vCPUs (AMD EPYC 9755).", "HSE06 single points in our DFT code, with a search for lower electronic states (93 atoms): 38 s on one H100."]}